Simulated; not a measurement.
{"formula": "Tb6Mn23", "space_group": "Fm-3m", "property": "electric field gradients and quadrupole couplings", "method": {"name": "r²SCAN", "program": "our DFT code", "known_error": "In our tests on 74 crystals, none a known magnet or with a U, 83 quadrupole couplings lay typically 10% from the measured ones, but small ones can be far off, and in four salts with nearly degenerate d orbitals Fe's Mössbauer splittings were mostly 1.6 to 3 times too large."}, "notes": ["The gradients are for atoms at rest. Vzz is the tensor's principal value of largest size. A coupling is the size of eQVzz/h, for the isotope's tabulated quadrupole moment Q (Stone, IAEA, INDC(NDS)-0833, 2021). A site's number counts its element's sites in the structure's order.", "The gradients are those of the magnetic state, whose order, uneven filling of the orbitals or slight distortion can give a site a gradient or an asymmetry that the structure's symmetry forbids. Where it makes a site's atoms differ, the largest is given. An NQR line leaves out the hyperfine field of that order, which would split it.", "In our tests on five metals of lanthanides with 4f in the core, each relaxed in both codes, our DFT code's and VASP's gradients at atoms other than the lanthanide and Pt differed by up to a quarter, and small ones and their asymmetries by more.", "Any hyperfine field from the 4f moments of Tb is left out.", "The remaining notes are on the crystal's structure and ground state.", "Tb is calculated as trivalent, with its 4f electrons held in the core, so their moment and levels are left out. Its PAW file is pslibrary's, regenerated with an added f projector that was set by agreement with VASP.", "r²SCAN can give a metal moments that are too large, or that the real one lacks, and can choose the wrong order.", "r²SCAN's large moments on Mn made several metals' volumes over 5% too large in our tests."], "values": {"sites": {"Tb": {"Vzz_1e21_V_per_m2": null}, "Mn1": {"Vzz_1e21_V_per_m2": 0.0}, "Mn2": {"Vzz_1e21_V_per_m2": -4.23, "asymmetry": 0.55, "Vzz_axis": "along ⟨100⟩", "isotope": "55Mn", "quadrupole_coupling_size_MHz": 33.8, "highest_NQR_line_MHz": 9.63}, "Mn3": {"Vzz_1e21_V_per_m2": -4.23, "asymmetry": 0.0, "Vzz_axis": "along ⟨111⟩ (towards a neighbouring Mn)", "isotope": "55Mn", "quadrupole_coupling_size_MHz": 33.8, "highest_NQR_line_MHz": 10.1}, "Mn4": {"Vzz_1e21_V_per_m2": 0.35, "asymmetry": 0.0, "Vzz_axis": "along ⟨111⟩", "isotope": "55Mn", "quadrupole_coupling_size_MHz": 2.79, "highest_NQR_line_MHz": 0.837}}}, "structure": {"cell": {"a": 12.759}, "sites": [["Tb", "24e", 0.2958, 0, 0], ["Mn", "4a", 0, 0, 0], ["Mn", "24d", 0, 0.25, 0.25], ["Mn", "32f", 0.1199, 0.1199, 0.1199], ["Mn", "32f", 0.322, 0.322, 0.322]], "relaxed_in": "r²SCAN", "starting_structure": "a calculated one from the Materials Project"}, "ground_state": {"method": "r²SCAN", "program": "our DFT code", "energy_above_hull_meV_per_atom": 0, "magnetic_order_without_4f_moments": "ferrimagnetic"}, "notes_on_the_results": {"notes": ["In 10²¹ V/m², Vzz comes out as +10.9 (asymmetry 0.00) at Tb. That isn't given as a value, since the 4f electrons are frozen as a round shell, which leaves out their own gradient.", "By Löwdin's projections, Mn2's d orbitals hold 5.52 electrons, and dxy + dx²−y² − (dxz + dyz)/2 − dz² is −0.10, with z along the axis of Vzz; Mn3's d orbitals hold 5.54 electrons, and dxy + dx²−y² − (dxz + dyz)/2 − dz² is −0.12, with z along the axis of Vzz; Mn4's d orbitals hold 5.71 electrons, and dxy + dx²−y² − (dxz + dyz)/2 − dz² is −0.01, with z along the axis of Vzz. These counts move charge from anions to cations, so they compare only between sites with like neighbours, and to about 0.03 electron. A positive imbalance makes Vzz more positive, but uneven p orbitals, which aren't counted, often outweigh it."]}, "run_times": {"this_property": ["Our DFT code, r²SCAN single point with electric field gradients, 2 runs (29 atoms, spin-polarised): 32 s (5×5×5 k-mesh) and 48 s (6×6×6 k-mesh) on 16 vCPUs (AMD EPYC).", "Our DFT code, r²SCAN single point (29 atoms, 6×6×6 k-mesh, spin-polarised): 67 s on 16 vCPUs (AMD EPYC).", "Together these used 39 vCPU-minutes."]}}